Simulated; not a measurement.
{"formula": "Na2Tl2IrO6", "space_group": "C2/m", "property": "electric field gradients and quadrupole couplings", "method": {"name": "r²SCAN", "program": "dft", "known_error": "These runs use the DFT code's usual PAW data, as the ground state did."}, "notes": ["The gradients are for atoms at rest. Vzz is the tensor's principal value of largest size. A coupling is the size of eQVzz/h, for the isotope's tabulated quadrupole moment Q (Stone, IAEA, INDC(NDS)-0833, 2021). A site's number counts its element's sites in the structure's order.", "Spin–orbit coupling is left out, which can move the gradients at and beside Tl and Ir. In our tests it moved some heavy elements' by next to nothing, and Bi's in Bi₂Se₃ by over half.", "We haven't compared a gradient at Tl with measurement, so the known error doesn't cover it.", "The gradients are those of the magnetic state, whose order, uneven filling of the orbitals or slight distortion can give a site a gradient or an asymmetry that the structure's symmetry forbids. Where it makes a site's atoms differ, the largest is given. An NQR line leaves out the hyperfine field of that order, which would split it.", "The gradient at Ir depends on how its open d shell is filled, which spin–orbit coupling, left out here, can change. In our tests on four salts of Fe with nearly degenerate d orbitals, the splittings were mostly 1.6 to 3 times too large.", "The remaining notes are on the crystal's structure and ground state.", "Without a U, r²SCAN can turn an insulating oxide or halide with moments into a metal.", "The magnetic orders were compared without spin–orbit coupling, which is strong on Ir, and can change which is lowest.", "r²SCAN can give a metal moments that are too large, or that the real one lacks, and can choose the wrong order."], "caution": "Some of these results are doubtful; see the notes after them.", "values": {"sites": {"Na": {"Vzz_1e21_V_per_m2": -1.13, "asymmetry": 0.07, "isotope": "23Na", "quadrupole_coupling_size_MHz": 2.84, "highest_NQR_line_MHz": 1.42}, "Tl": {"Vzz_1e21_V_per_m2": 22.4, "asymmetry": 0.09}, "Ir": {"Vzz_1e21_V_per_m2": 13.9, "asymmetry": 0.37, "Vzz_axis": "at 70° to its shortest bond (to O)", "isotope": "191Ir", "quadrupole_coupling_size_MHz": 274, "highest_NQR_line_MHz": 140}, "O1": {"Vzz_1e21_V_per_m2": 4.97, "asymmetry": 0.34, "isotope": "17O", "quadrupole_coupling_size_MHz": 3.08, "highest_NQR_line_MHz": 0.904}, "O2": {"Vzz_1e21_V_per_m2": 5.25, "asymmetry": 0.59, "isotope": "17O", "quadrupole_coupling_size_MHz": 3.25, "highest_NQR_line_MHz": 0.92}}}, "structure": {"cell": {"a": 5.891, "b": 9.843, "c": 5.689, "beta": 108.83}, "sites": [["Na", "4g", 0, 0.1608, 0], ["Tl", "4h", 0, 0.3373, 0.5], ["Ir", "2c", 0, 0, 0.5], ["O", "4i", 0.2174, 0, 0.2988], ["O", "8j", 0.2029, 0.1468, 0.702]], "relaxed_in": "r²SCAN", "starting_structure": "a calculated one from the Alexandria database"}, "ground_state": {"method": "r²SCAN", "program": "dft", "energy_above_hull_meV_per_atom": 37, "magnetic_order": "ferromagnetic", "kind_of_order_is_decided_in_this_method": false}, "notes_on_the_results": {"notes": ["By Löwdin's projections in the DFT code, Ir's d orbitals hold 6.88 electrons, and dxy + dx²−y² − (dxz + dyz)/2 − dz² is +0.05, with z along the axis of Vzz. These counts move charge from anions to cations, so they compare only between sites with like neighbours, and to about 0.03 electron. A positive imbalance makes Vzz more positive, but uneven p orbitals, which aren't counted, often outweigh it.", "The gradient at Ir is less sure than the known error says.", "At Na, Tl, O1 and O2, a coarser mesh of k-points may change the gradient by up to a quarter, or by 0.04 × 10²¹ V/m² where it is small.", "The remaining notes are on the crystal's structure and ground state.", "The magnetic order is undecided, since the lowest states are too close to rank with confidence."]}, "run_times": {"this_property": ["r²SCAN single point with electric field gradients (11 atoms, 11×11×11 k-mesh, spin-polarised): 65 s on 16 vCPUs (Intel Xeon).", "r²SCAN single point with electric field gradients on a coarser k-mesh as a check (11 atoms, 576 k-points, spin-polarised): 1.7 min on 4 vCPUs (Intel Xeon).", "r²SCAN single point (11 atoms, 600 k-points, spin-polarised): 57 s on 16 vCPUs (Intel Xeon).", "Together these used 39 vCPU-minutes."]}}